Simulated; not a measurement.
{"formula": "Hg2Mo5O16", "space_group": "P2/c", "property": "band gap", "method": {"name": "HSE06, without phonons or spin–orbit coupling, but for the values that name the coupling", "program": "dft", "known_error": "In our tests on 25 oxides of early transition metals to which it gave 2 to 4 eV, HSE06 missed the measured gap, mostly an edge of absorption, by 0.4 eV on average, and was usually too wide."}, "notes": ["HSE06's band edges were sought on its k-mesh, at points where the ground state's bands lie at or near their edges, and where its own levels pointed to a narrower gap. So a place that symmetry doesn't fix is usually taken from those bands, and is only rough.", "The change that spin–orbit coupling makes to the gap is from HSE06 made self-consistent with it.", "Coordinates of k are in the reciprocal axes of the conventional cell."], "structure": {"cell": {"a": 9.245, "b": 5.502, "c": 14.266, "beta": 109.88}, "sites": [["Hg", "4g", 0.4089, 0.2246, 0.2998], ["Mo", "2e", 0, 0.1325, 0.25], ["Mo", "4g", 0.1325, 0.3228, 0.5888], ["Mo", "4g", 0.2329, 0.2239, 0.9298], ["O", "4g", 0.0139, 0.176, 0.6557], ["O", "4g", 0.062, 0.3252, 0.1767], ["O", "4g", 0.1217, 0.3992, 1.0017], ["O", "4g", 0.1557, 0.0945, 0.513], ["O", "4g", 0.2105, 0.0403, 0.3344], ["O", "4g", 0.2756, 0.4588, 0.8655], ["O", "4g", 0.3096, 0.3516, 0.6762], ["O", "4g", 0.4052, 0.1698, 0.0209]], "relaxed_in": "r²SCAN", "starting_structure": "a calculated one from the Materials Project"}, "values": {"band_gap_eV": 3.23, "gap_type": "indirect", "valence_top_at": "zone-boundary point k = (0.5, 0.5, 0)", "conduction_bottom_at": "Γ", "least_direct_gap_eV": 3.35, "least_direct_gap_at": "near k = (0, 0.18, 0)", "band_gap_with_spin_orbit_eV": 3.22, "least_direct_gap_with_spin_orbit_eV": 3.35}, "ground_state": {"method": "r²SCAN", "program": "dft", "energy_above_hull_meV_per_atom": 19, "band_gap_eV": 2.54, "band_gap_with_spin_orbit_eV": 2.53, "magnetic_order": "none"}, "run_times": {"this_property": ["HSE06 single point with band energies (46 atoms, 12 k-points, bands at 8 k-points): 55 s on 32 vCPUs (AMD EPYC).", "HSE06 single point with band energies (46 atoms, 9 k-points, bands at 3 k-points): 49 s on 16 vCPUs (AMD EPYC).", "HSE06+SOC single point with band energies (46 atoms, 9 k-points, bands at 3 k-points): 3.7 min on 32 vCPUs (Intel Xeon).", "Together these used 2.7 vCPU-hours."]}}